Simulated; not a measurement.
{"formula": "Bi", "space_group": "Pmmn", "property": "orbital make-up of the electronic states", "method": {"name": "r²SCAN+rVV10, with Löwdin's projections of the states", "program": "our DFT code", "known_error": "In our tests on 61 crystals, our DFT code and VASP agreed within 0.05 eV on a centre and 1 point on a share nine times in ten, but another choice of orbitals often changes a share by 10 to 60% of itself, and typically moves a centre by 0.1 eV, or by 0.3 for an early metal's d and 0.7 for a metal's p."}, "notes": ["Our DFT code projects the states on free atoms' orbitals, made orthogonal by Löwdin's method, and our own script averages over energy, so counts and shares are approximate.", "A shell's centre is the mean energy of the middle 80% of its filled states, over all its element's atoms, and its marks are the means around their 10% and 90% points. Its count includes its share of the bonds, so a formally empty shell has one too.", "Energies are from the Fermi level, and states are counted down to −17 eV. A shell may have gaps between its marks, so its centre is a mean and needn't be a level. Weight in a distant band can pull a mark far out, and the centre too.", "Densities of states are of both spins, and are converged to about 5%, except beside narrow peaks and in dips. Those at the Fermi level are averaged over about 0.1 eV, so beside a steep edge they take in its tail.", "The rest of the states lies in shells that aren't named, such as most elements' outer s, or in no orbital, as between the atoms.", "These states are calculated without spin–orbit coupling, which would split Bi 6p."], "caution": "The crystal's structure or ground state is in some doubt; see the notes after the results.", "values": {"filled_shells": {"Bi 6s": {"electrons_per_atom": 1.9, "centre_eV": -10.87, "lower_mark_eV": -12.7, "upper_mark_eV": -6.6}, "Bi 6p": {"electrons_per_atom": 3.1, "centre_eV": -2.64, "lower_mark_eV": -7.1, "upper_mark_eV": -0.8}}, "states_at_the_fermi_level_per_eV_per_atom": 0.18, "mean_states_per_eV_per_atom_in_ranges_from_the_fermi_level": {"−1.5 to 0 eV": 0.54, "−0.3 to 0 eV": 0.21, "0 to 0.3 eV": 0.26, "0 to 1.5 eV": 0.51}, "shares_at_the_fermi_level_percent": {"Bi 6p": 87, "Bi 6s": 10, "the rest": 2}, "states_at_the_fermi_level_per_eV_per_atom_of_its_element": {"Bi 6s": 0.019, "Bi 6p": 0.16}}, "structure": {"origin_choice": 2, "cell": {"a": 4.545, "b": 19.316, "c": 4.748}, "sites": [["Bi", "2a", 0.25, 0.25, 0.1598], ["Bi", "2b", 0.25, 0.75, 0.2783], ["Bi", "4e", 0.25, 0.0828, 0.2016], ["Bi", "4e", 0.25, 0.5854, 0.3653]], "relaxed_in": "r²SCAN+rVV10", "starting_structure": "a calculated one from the Alexandria database"}, "ground_state": {"method": "r²SCAN+rVV10", "program": "our DFT code", "energy_above_hull_meV_per_atom": 36, "magnetic_order": "none"}, "notes_on_the_results": {"notes": ["Within 1.5 eV of the Fermi level the density of states, per eV and atom and averaged over about 0.1 eV, is highest (0.75) at −1.45 eV. Within 1.5 eV of the Fermi level it is lowest (0.13) at −0.05 eV.", "The remaining notes are on the crystal's structure and ground state.", "Another structure of this formula, a measured one (COD 9009658) in space group R-3m, lies 36 meV per atom below the crystal."]}, "run_times": {"this_property": ["Our DFT code, r²SCAN+rVV10 single point with density of states (12 atoms, 192 k-points, 840-point k-mesh for the density of states): 57 s on 16 vCPUs (AMD EPYC)."]}}